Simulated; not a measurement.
{"film": "amorphous In–Ga–Zn oxide (In:Ga:Zn = 2:1:3)", "defect": "an oxygen vacancy", "method": "Plane-wave PAW DFT in VASP 6.6.1, with the potentials In_d, Ga_d_GW, Zn, O and H, at 450 eV, in a periodic amorphous cell of about 72 metal atoms, made self-consistent at the one k-point (¼, ¼, ¼). Each run begins with a rough one in PBEsol, which in a charged cell gives a BRMIX warning, as it starts from neutral atoms. Every run is a single point at a structure that r²SCAN relaxed in our DFT code, in a cell that a learned potential had quenched. A defect's structure is a minimum from a search about one site. It needn't be the lowest there, nor its charge the stable one. The cell has one defect for about 100 O, and a uniform background cancels any charge. Its O are matched to the perfect film's by the least movement, which also names any vacant site, and a distance from the defect is from the nearest of that site and its H. The O K edge is the absorption of X-rays by one O's 1s electron, in the dipole approximation, as the mean of three polarisations. The cell is made self-consistent, without spin, with a whole 1s electron or half of one taken from that O and from the cell, in the meta-GGA r²SCAN or LAK. With that density held, the empty levels are found at four special k-points. A line's energy is its level, plus the cost in total energy of the whole hole in the same functional, plus one constant for each method, which puts crystalline ZnO's highest peak at 537.6 eV, the median of seven published spectra, which span 1.1 eV. Lines are Gaussians, 1 eV wide at half height, and there are no vibrations or excitations of a second electron. Everything is for 528 to 548 eV. The edge is where the cross-section first reaches 0.25 Mb, the mean energy is weighted by it, and a peak is a maximum that stands out by 3% of the highest. An initial-state shift is the depth of r²SCAN's 1s level with no hole, less the mean in the perfect cell. For that, the levels of the half of the atoms that lie furthest from the defect are aligned with the perfect cell's. The O is the hydroxyl's, or at a vacancy the one within 4 Å whose level the vacancy changes most, up or down. It's compared with the O at the same site of the perfect film. A film's spectrum would be the mean over all its O. In, Ga and Zn count as bonded to O within 2.65, 2.35 and 2.5 Å, and to H within 2.45, 2.2 and 2.25, and H to O within 1.3.", "film's_making": "The film is modelled by 7 cubic, periodic and stoichiometric cells of 162 atoms, with no surface and no hydrogen of their own. A learned potential cooled each from a melt, at 10 K/ps from 1,900 to 700 K, at no pressure. 3 more of this film's cells were dropped for beginning to crystallise. r²SCAN relaxed the cells to zero pressure, though a cube keeps a shear stress of about 1 GPa, and aged them: it put a vacancy (neutral, and +2) or a proton at each O, or a hydride beside each metal atom, relaxed, undid that and relaxed again, and kept any form that was over 0.04 eV lower with no O–O or metal–metal bond. A wider search can still find lower ones. A sputtered or ALD film isn't made so, and its structure may differ.", "known_errors": "At three sites in r²SCAN with a whole hole, a 3×3×3 mesh in place of the four k-points changed the cross-section by 1% on average, and moved the edge and peaks by at most 0.1 eV, though a faint peak can come or go. No larger cell was tried, and no second code has repeated a spectrum.", "lab_check": "Six measured peaks of crystalline β-Ga₂O₃, In₂O₃ and Mg(OH)₂ were compared with our nearest ones. On the scale that we had fixed beforehand, from the highest peaks of ZnO and MgO, r²SCAN's with a whole hole were 1.0 eV off on average, or 30% of the peaks' spacing, which misses our bar of 15%. That matched different peaks of MgO, so after seeing the spectra we set the scale here on ZnO alone. On it the miss is 0.5 eV (15%) with a whole hole in either functional, which is no fresh test. Half a hole does as well on the oxides, but gives no separate first peak in the hydroxide. The heights weren't checked, and we found no measured spectrum of a film like these or of a defect.", "series": "O K edges: oxygen vacancies in amorphous In–Ga–Zn oxide (In:Ga:Zn = 2:1:3)", "cell": {"name": "cell 4, site 155", "atoms_with_no_defect": "In24 Ga12 Zn36 O90", "side_Å": 12.63, "film's_density_g/cm³": 6.06}, "charge": "0", "metals_about_the_vacant_site_in_the_perfect_film": "In2Zn", "atoms_within_4_Å_of_the_defect_or_described_below,_by_their_numbers_in_this_cell,_xyz_in_Å": "the vacant site: 0.00 0.00 0.00; In 19: -0.42 -0.19 1.97; Zn 40: -1.43 1.42 -1.11; In 1: 2.10 -0.65 -1.31; Zn 67: 1.04 2.32 0.69; O 121: 2.53 1.04 0.02; O 104: 0.06 2.60 -0.99; O 98: -1.43 -2.55 -0.44; In 11: -2.81 -0.95 -0.17; O 159: -2.75 1.08 0.37; O 139: 0.60 -1.91 -2.25; Zn 48: -0.39 -0.36 -2.98; O 97: 1.27 0.71 -2.69; O 96: -2.14 -0.12 -2.24; O 125: -0.05 2.12 2.33; O 72: 1.79 -0.62 2.70; O 116: 2.92 -1.61 0.40; Ga 24: 3.06 -0.07 1.44; O 82: -0.30 -2.58 2.32; Ga 34: 0.05 -3.38 -1.24; Ga 25: 1.13 2.64 -2.57; O 140: -2.10 -0.01 3.26; In 7: 1.83 -2.87 1.96", "about_this_form": ["In r²SCAN this form's highest filled level lies over the conduction edge or within 0.3 eV of it, so in a larger cell the band may take its electrons."], "O": "atom 104", "is": "the most changed O within 4 Å", "neighbours_(and_how_many_O_each_metal_has)": "Zn at 1.91 Å (4 O), Ga at 1.91 Å (4 O), Zn at 1.96 Å (4 O), In at 2.26 Å (6 O)", "from_the_defect_Å": 2.78, "in_the_perfect_film": "Ga at 1.89 Å (4 O), Zn at 1.95 Å (5 O), Zn at 1.96 Å (4 O), In at 2.18 Å (6 O)", "moved_from_there_Å": 0.16, "initial-state_shift_in_r²SCAN_eV": 0.55, "of_which_the_change_from_the_perfect_film_eV": 0.34, "absorption_in_the_perfect_film": {"cross-section_in_Mb_at_every_0.5_eV_from_528_eV": {"r²SCAN, whole hole": "0.00 0.00 0.00 0.00 0.00 0.00 0.02 0.05 0.12 0.23 0.35 0.54 0.82 1.07 1.10 0.91 0.71 0.72 0.90 0.93 0.86 0.83 0.82 0.75 0.66 0.58 0.55 0.55 0.51 0.45 0.42 0.39 0.36 0.37 0.39 0.35 0.32 0.33 0.35 0.37 0.40", "r²SCAN, half a hole": "0.00 0.00 0.00 0.00 0.00 0.02 0.05 0.10 0.17 0.23 0.33 0.50 0.73 0.92 1.02 0.89 0.76 0.88 1.05 1.03 0.97 1.00 1.03 0.95 0.82 0.75 0.77 0.72 0.63 0.57 0.51 0.47 0.48 0.50 0.46 0.41 0.40 0.40 0.41 0.44 0.45", "LAK, whole hole": "0.00 0.00 0.00 0.00 0.00 0.00 0.02 0.06 0.14 0.23 0.35 0.55 0.83 1.06 1.07 0.86 0.67 0.70 0.87 0.90 0.83 0.82 0.79 0.71 0.61 0.53 0.51 0.52 0.49 0.44 0.41 0.38 0.36 0.36 0.38 0.35 0.32 0.33 0.34 0.36 0.40"}, "peaks_in_eV_(and_Mb)": {"r²SCAN, whole hole": "534.8 (1.12), 537.3 (0.94)", "r²SCAN, half a hole": "535.0 (1.02), 537.2 (1.07), 538.9 (1.03)", "LAK, whole hole": "534.7 (1.10), 537.3 (0.91)"}, "edge_eV": {"r²SCAN, whole hole": 532.61, "r²SCAN, half a hole": 532.64, "LAK, whole hole": 532.59}, "mean_energy_eV": {"r²SCAN, whole hole": 538.96, "r²SCAN, half a hole": 539.28, "LAK, whole hole": 538.93}}, "absorption_with_the_defect": {"cross-section_in_Mb_at_every_0.5_eV_from_528_eV": {"r²SCAN, whole hole": "0.00 0.00 0.00 0.00 0.00 0.00 0.02 0.07 0.16 0.31 0.42 0.56 0.81 1.03 0.99 0.86 0.73 0.71 0.93 1.05 0.91 0.82 0.82 0.75 0.65 0.53 0.46 0.45 0.44 0.40 0.38 0.35 0.34 0.35 0.40 0.41 0.40 0.35 0.31 0.31 0.35", "r²SCAN, half a hole": "0.00 0.00 0.00 0.00 0.00 0.02 0.06 0.13 0.25 0.34 0.43 0.58 0.78 0.88 0.91 0.84 0.74 0.85 1.11 1.15 1.03 1.03 1.06 1.02 0.83 0.67 0.63 0.61 0.54 0.49 0.44 0.41 0.42 0.47 0.49 0.49 0.44 0.39 0.37 0.39 0.41", "LAK, whole hole": "0.00 0.00 0.00 0.00 0.00 0.00 0.02 0.08 0.18 0.31 0.41 0.56 0.81 0.99 0.95 0.83 0.70 0.70 0.92 1.01 0.87 0.80 0.80 0.72 0.61 0.49 0.42 0.43 0.42 0.39 0.37 0.34 0.33 0.34 0.39 0.41 0.40 0.35 0.31 0.31 0.34"}, "peaks_in_eV_(and_Mb)": {"r²SCAN, whole hole": "534.6 (1.04), 537.4 (1.05), 545.4 (0.41)", "r²SCAN, half a hole": "535.0 (0.91), 537.3 (1.18), 539.1 (1.06), 545.2 (0.50)", "LAK, whole hole": "534.6 (1.00), 537.4 (1.02), 545.5 (0.41)"}, "edge_eV": {"r²SCAN, whole hole": 532.3, "r²SCAN, half a hole": 532.02, "LAK, whole hole": 532.25}, "mean_energy_eV": {"r²SCAN, whole hole": 538.84, "r²SCAN, half a hole": 539.07, "LAK, whole hole": 538.82}}, "change_from_the_perfect_film_eV": {"edge": {"r²SCAN, whole hole": -0.32, "r²SCAN, half a hole": -0.62, "LAK, whole hole": -0.34}, "mean energy": {"r²SCAN, whole hole": -0.12, "r²SCAN, half a hole": -0.22, "LAK, whole hole": -0.11}}, "run_times": ["r²SCAN ground state, with core levels and field gradients, in VASP, 2 runs (161 to 162 atoms): 672 to 693 s each on 16 vCPUs (AMD EPYC, Intel Xeon).", "r²SCAN single point with a core hole, and its absorption at that density, in VASP, 2 runs (161 to 162 atoms): 1,805 to 1,827 s each on 16 vCPUs (AMD EPYC).", "r²SCAN single point with half a core hole, and its absorption at that density, in VASP, 2 runs (161 to 162 atoms): 2,315 to 2,445 s each on 16 vCPUs (AMD EPYC, Intel Xeon).", "LAK single point with a core hole, and its absorption at that density, in VASP, 2 runs (161 to 162 atoms): 2,495 to 2,854 s each on 16 vCPUs (AMD EPYC).", "LAK ground state, with core levels and field gradients, in VASP, 2 runs (161 to 162 atoms): 457 to 638 s each on 16 vCPUs (AMD EPYC)."]}